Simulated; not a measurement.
{"molecule": "MoCpH", "what": "How (cyclopentadienyl)hydridomolybdenum ionises, takes up an electron and breaks into ions, in the gas", "formula": "C5H6Mo", "ligands": {"Cp": "cyclopentadienyl"}, "about": "Each species is calculated as one molecule in vacuum, in its lowest form found. Molecules are chosen to fill series, and some have never been made.", "series": ["The ions of MCpH, in the gas", "The ions of MoHX, in the gas", "The ions of MoCpX, in the gas", "The ions of MoCpₙH, in the gas", "The ions of MoCp₂₋ₙHₙ, in the gas", "The ions of MoCpHₙ, in the gas", "The ions of MoCpH(CO)ₙ, in the gas", "Ions by the loss of Cp from MCpH, in the gas", "Ions by the loss of X from MoHX, in the gas", "Ions by the loss of Cp from MoCpX, in the gas", "Ions by the loss of Cp from MoCpHₙ, in the gas", "Ions by the loss of Cp from MoCpH(CO)ₙ, in the gas", "Ions by the loss of H from MCpH, in the gas", "Ions by the loss of H from MoHX, in the gas", "Ions by the loss of X from MoCpX, in the gas", "Ions by the loss of H from MoCpₙH, in the gas", "Ions by the loss of H from MoCpH(CO)ₙ, in the gas"], "method": {"program": "PySCF 2.15.1, with density fitting. Our own code converges most of its orbitals, by direct minimisation, moves the atoms, and does some of its sums in a faster order.", "structures": "Relaxed in ωB97X-D3(BJ) and def2-TZVP (def2-SVP on C and H past 12 atoms), with core potentials beyond Kr, and with diffuse s and p functions for an anion. Differences of its forces gave the harmonic vibrations. Hirshfeld's charges and spins rest on spherical, spin-restricted Hartree–Fock atoms in their ground configurations, with fractional fillings.", "search": "A neutral's shapes, conformers and spins were searched with the learned potential OrbMol-v2, and then with DFT. Each ion was relaxed in its likely spins, first in def2-SVP, from the neutral's structure, from forms that the potential proposed and, with up to 8 atoms, from stretched and bent ones. It's the lowest form that any start reached, even if its bonds changed. Other isomers weren't searched for, and may lie lower.", "energies": "Differences of single points on those structures, with all electrons and scalar relativity (X2C), in x2c-TZVPPall with diffuse s, p and d functions (on H, x2c-TZVPall with a diffuse s). Each electronic state is the lowest found in ωB97X-D3(BJ), and the other methods start from it. Open shells are unrestricted, and so is a singlet where that was found to lower it. The main method is ωB97M-V, whose VV10 term is added after convergence, and B2GP-PLYP is a double hybrid. Each species has the spin that is lowest in ωB97M-V, unless all three other functionals put another lower. PBE0, and r²SCAN more so, tend to spread a hole or an extra electron too widely, which makes such ions too stable. An anion counts only if it holds its electron, in ωB97M-V and at its own structure, since the energy of one that doesn't depends on the basis.", "CCSD(T)": "On BHandHLYP's determinant of the same state, in x2c-QZVPPall with diffuse s to f functions (on H, x2c-TZVPPall with diffuse s and p). The empty orbitals are cut to the natural ones with fillings over about 10⁻⁴, and MP2 adds the rest. The valence is correlated, with the outer core of groups 1 to 12 and the filled d shell of groups 13 and 14. It isn't extrapolated to a complete basis.", "shared_terms": "Every method's value includes the same spin–orbit shift, from two-component X2C with Boettger's screening, in a split-valence basis, with 30% exact and 70% non-collinear Slater exchange, whose spin part is scaled where a transition metal's spin would otherwise change. In tests that scaling itself lowered a state by up to 0.14 eV (2% of an ionisation energy), and which states had it isn't recorded. The shift can also miss much of a degenerate level's lowering, which matters most in small radicals of heavy metals. Adiabatic values and thresholds are for 0 K, with the same unscaled zero-point energies. Vertical ones have none. An affinity is positive where the anion lies below the neutral.", "neutrals_whose_search_was_refined_in_PBE0-D3(BJ)_in_dft": ["Cp"]}, "checks_against_measurements": ["On 24 measured vertical ionisation energies of transition metals' compounds (d⁰ and d¹⁰ halides and oxides, metallocenes and two carbonyls), ωB97M-V is off by a mean of 0.22 eV (2.3%), which passes the limit of 5% that was set beforehand, as do its trends. It had no case like this one, so this counts as unchecked.", "On 23 measured adiabatic ionisation energies of transition metals' compounds (small oxides, carbonyls, Cp compounds and three monofluorides), ωB97M-V is off by a mean of 0.22 eV (2.9%), which passes the limit of 5% that was set beforehand, as do its trends. It had no case like this one, so this counts as unchecked.", "On 36 measured adiabatic electron affinities of transition metals' compounds (mostly oxides and carbonyls, with only two halides), ωB97M-V is off by a mean of 0.20 eV (9.8%), which passes the limit of 12% that was set beforehand, as do its trends. It had no case like this one, so this counts as unchecked.", "On 14 measured vertical detachment energies (two thirds of them of metal halides' closed-shell anions), ωB97M-V is off by a mean of 0.13 eV (2.7%), but that is too few to judge. It gave no value for 1 more. Its mean signed error is -2.0%, and its largest is 0.22 eV. Its differences between related molecules are 17% off, and 5 of the 5 that are clearly not zero have the right sign. The other methods' mean errors are PBE0-D3(BJ) 11.1% on 14, r²SCAN-D4 15.0% on 14, B2GP-PLYP-D3(BJ) 5.4% on 14, CCSD(T) 1.2% on 14.", "On 16 measured thresholds of dissociative ionisation (of halomethanes, three hydrides and three carbonyls), ωB97M-V is off by a mean of 0.25 eV (2.1%), which passes the limit of 3% that was set beforehand, as do its trends. It had no case like this one, so this counts as unchecked.", "Vertical affinities and the other thresholds have no check of their own."], "check_of_the_search": "120 of these molecules, of up to 25 atoms, were drawn at random and calculated again from other starts, with twice the search. Of 63 main-group ones, 59 kept their ionisation energies and adiabatic affinity within 0.05 eV (about 0.5% of an ionisation energy), and in 1 a value changed by over 0.2 eV or only one search found the ion. Of 57 with a transition metal, 54 kept their ionisation energies and adiabatic affinity within 0.05 eV (about 0.5% of an ionisation energy), and in none a value changed by over 0.2 eV or only one search found the ion.", "check_in_a_second_code": "Psi4 1.11 repeated ωB97M-V's single points for 56 small molecules drawn at random, from its own first guess and with no search for the electronic state. Of 99 adiabatic ionisation energies and affinities, 88 agree within 0.02 eV (about 0.2% of an ionisation energy, or 1% of an affinity), and 9 differ by over 0.1 eV. In 8 of those Psi4's total energies are the higher, as they would be if it stopped in a higher state. The median difference is 0.3 meV. ", "doubts": ["Some of these results are doubtful; see the notes after them."], "ionisation": {"vertical_ionisation_energy": {"eV": {"ωB97M-V": 6.61, "PBE0-D3(BJ)": 6.5, "r²SCAN-D4": 6.51, "B2GP-PLYP-D3(BJ)": 6.61, "CCSD(T)": 6.64}, "agreement": "They agree on its sign, and span 0.14 eV (2% of ωB97M-V's).", "of_which_eV": {"spin–orbit": 0.01}}, "adiabatic_ionisation_energy": {"eV": {"ωB97M-V": 6.33, "PBE0-D3(BJ)": 6.26, "r²SCAN-D4": 6.26, "B2GP-PLYP-D3(BJ)": 6.35, "CCSD(T)": 6.41}, "agreement": "They agree on its sign, and span 0.15 eV (2% of ωB97M-V's).", "of_which_eV": {"zero-point": 0.06, "spin–orbit": 0.01}}, "the_ion's_relaxation_from_the_neutral's_structure_in_ωB97M-V_eV": -0.35, "the_orbital_that_is_emptied_in_ωB97M-V": {"percent_on": {"Mo 4d": 82, "C 2p": 16}, "rms_radius_Å": 1.5, "without_that_electron_it_is_a": "quartet"}}, "attachment": {"vertical_electron_affinity": {"eV": {"ωB97M-V": 0.54, "PBE0-D3(BJ)": 0.43, "r²SCAN-D4": 0.5, "B2GP-PLYP-D3(BJ)": 0.62, "CCSD(T)": 0.66}, "agreement": "They agree on its sign, and span 0.23 eV (43% of ωB97M-V's).", "of_which_eV": {"spin–orbit": 0.0}}, "adiabatic_electron_affinity": {"eV": {"ωB97M-V": 0.84, "PBE0-D3(BJ)": 0.87, "r²SCAN-D4": 1.01, "B2GP-PLYP-D3(BJ)": 0.73, "CCSD(T)": 0.89}, "agreement": "They agree on its sign, and span 0.28 eV (33% of ωB97M-V's).", "of_which_eV": {"zero-point": 0.05, "spin–orbit": -0.01}}, "anion's_vertical_detachment_energy": {"eV": {"ωB97M-V": 1.05, "PBE0-D3(BJ)": 1.1, "r²SCAN-D4": 1.22, "B2GP-PLYP-D3(BJ)": 1.08, "CCSD(T)": 1.21}, "agreement": "They agree on its sign, and span 0.17 eV (16% of ωB97M-V's).", "of_which_eV": {"spin–orbit": -0.04}}, "the_ion's_relaxation_from_the_neutral's_structure_in_ωB97M-V_eV": -0.26, "the_extra_electron's_orbital_in_the_relaxed_anion_in_ωB97M-V": {"percent_on": {"Mo 4d": 42, "Mo 5s": 37, "C 2p": 12, "beyond the free atoms' filled and partly filled shells": 7}, "rms_radius_Å": 2.1, "without_that_electron_it_is_a": "quintet"}}, "breaking": {"a_threshold_is": "The least energy that an electron has to bring, for two parts at rest in their lowest forms. An ion can appear later than that, since no barrier or rate of breaking is calculated, and attachment happens only at the molecule's resonances, which aren't calculated either. A negative threshold means that the step gives out energy. To break a bond into neutrals or an ion pair, an electron usually has to excite the molecule first, which can take several eV more than the energy given. Only the breaks that are listed were calculated, and another, such as one within a ligand or the loss of H2 or HX, may need less.", "breaks": [{"parts": [{"species": "MoH", "name": "molybdenum monohydride", "spins": {"MoH": "sextet", "MoH⁺": "quintet", "MoH⁻": "quintet"}, "in_ωB97M-V_eV": {"adiabatic ionisation energy": 7.48, "adiabatic electron affinity": 0.53}}, {"species": "Cp", "name": "cyclopentadienyl radical", "spins": {"Cp": "doublet", "Cp⁺": "triplet", "Cp⁻": "singlet"}, "in_ωB97M-V_eV": {"adiabatic ionisation energy": 8.32, "adiabatic electron affinity": 1.78}}], "thresholds": [{"bond dissociation energy at 0 K": "MoCpH → MoH + Cp", "eV": {"ωB97M-V": 3.13, "PBE0-D3(BJ)": 2.94, "r²SCAN-D4": 2.77, "B2GP-PLYP-D3(BJ)": 3.34, "CCSD(T)": 3.24}, "agreement": "They agree on its sign, and span 0.57 eV (18% of ωB97M-V's).", "of_which_eV": {"zero-point": -0.16, "spin–orbit": 0.01}}, {"dissociative ionisation": "e⁻ + MoCpH → MoH⁺ + Cp + 2 e⁻", "eV": {"ωB97M-V": 10.61, "PBE0-D3(BJ)": 10.65, "r²SCAN-D4": 10.69, "B2GP-PLYP-D3(BJ)": 10.9, "CCSD(T)": 10.89}, "agreement": "They agree on its sign, and span 0.29 eV (3% of ωB97M-V's).", "of_which_eV": {"zero-point": -0.15, "spin–orbit": 0.01}, "dissociation_energy_of_MoCpH⁺_into_these_in_ωB97M-V_eV": 4.28}, {"dissociative ionisation": "e⁻ + MoCpH → MoH + Cp⁺ + 2 e⁻", "eV": {"ωB97M-V": 11.45, "PBE0-D3(BJ)": 11.19, "r²SCAN-D4": 10.97, "B2GP-PLYP-D3(BJ)": 11.53, "CCSD(T)": 11.63}, "agreement": "They agree on its sign, and span 0.66 eV (6% of ωB97M-V's).", "of_which_eV": {"zero-point": -0.09, "spin–orbit": 0.01}, "dissociation_energy_of_MoCpH⁺_into_these_in_ωB97M-V_eV": 5.12}, {"dissociative attachment": "e⁻ + MoCpH → MoH⁻ + Cp", "eV": {"ωB97M-V": 2.6, "PBE0-D3(BJ)": 2.59, "r²SCAN-D4": 2.42, "B2GP-PLYP-D3(BJ)": 2.93, "CCSD(T)": 2.67}, "agreement": "They agree on its sign, and span 0.51 eV (20% of ωB97M-V's).", "of_which_eV": {"zero-point": -0.18, "spin–orbit": 0.01}, "dissociation_energy_of_MoCpH⁻_into_these_in_ωB97M-V_eV": 3.44}, {"dissociative attachment": "e⁻ + MoCpH → MoH + Cp⁻", "eV": {"ωB97M-V": 1.35, "PBE0-D3(BJ)": 1.21, "r²SCAN-D4": 1.09, "B2GP-PLYP-D3(BJ)": 1.51, "CCSD(T)": 1.43}, "agreement": "They agree on its sign, and span 0.42 eV (31% of ωB97M-V's).", "of_which_eV": {"zero-point": -0.16, "spin–orbit": 0.01}, "dissociation_energy_of_MoCpH⁻_into_these_in_ωB97M-V_eV": 2.19}, {"ion pair": "e⁻ + MoCpH → MoH⁺ + Cp⁻ + e⁻", "eV": {"ωB97M-V": 8.83, "PBE0-D3(BJ)": 8.92, "r²SCAN-D4": 9.0, "B2GP-PLYP-D3(BJ)": 9.07, "CCSD(T)": 9.08}, "agreement": "They agree on its sign, and span 0.25 eV (3% of ωB97M-V's).", "of_which_eV": {"zero-point": -0.15, "spin–orbit": 0.01}}]}, {"parts": [{"species": "MoCp", "name": "(cyclopentadienyl)molybdenum", "spins": {"MoCp": "sextet", "MoCp⁺": "triplet", "MoCp⁻": "septet"}, "in_ωB97M-V_eV": {"adiabatic ionisation energy": 5.75, "adiabatic electron affinity": 0.94}}, {"species": "H", "name": "hydrogen atom", "spins": {"H": "doublet", "H⁺": "singlet", "H⁻": "singlet"}, "in_ωB97M-V_eV": {"adiabatic ionisation energy": 13.45, "adiabatic electron affinity": 0.76}}], "thresholds": [{"bond dissociation energy at 0 K": "MoCpH → MoCp + H", "eV": {"ωB97M-V": 3.12, "PBE0-D3(BJ)": 2.99, "r²SCAN-D4": 2.98, "B2GP-PLYP-D3(BJ)": 3.18, "CCSD(T)": 3.2}, "agreement": "They agree on its sign, and span 0.22 eV (7% of ωB97M-V's).", "of_which_eV": {"zero-point": -0.16, "spin–orbit": -0.01}}, {"dissociative ionisation": "e⁻ + MoCpH → MoCp⁺ + H + 2 e⁻", "eV": {"ωB97M-V": 8.86, "PBE0-D3(BJ)": 8.78, "r²SCAN-D4": 8.91, "B2GP-PLYP-D3(BJ)": 8.81, "CCSD(T)": 8.97}, "agreement": "They agree on its sign, and span 0.19 eV (2% of ωB97M-V's).", "of_which_eV": {"zero-point": -0.13, "spin–orbit": 0.0}, "dissociation_energy_of_MoCpH⁺_into_these_in_ωB97M-V_eV": 2.54}, {"dissociative ionisation": "e⁻ + MoCpH → MoCp + H⁺ + 2 e⁻", "eV": {"ωB97M-V": 16.57, "PBE0-D3(BJ)": 16.63, "r²SCAN-D4": 16.59, "B2GP-PLYP-D3(BJ)": 16.76, "CCSD(T)": 16.8}, "agreement": "They agree on its sign, and span 0.23 eV (1% of ωB97M-V's).", "of_which_eV": {"zero-point": -0.16, "spin–orbit": -0.01}, "dissociation_energy_of_MoCpH⁺_into_these_in_ωB97M-V_eV": 10.24}, {"dissociative attachment": "e⁻ + MoCpH → MoCp⁻ + H", "eV": {"ωB97M-V": 2.17, "PBE0-D3(BJ)": 2.03, "r²SCAN-D4": 1.92, "B2GP-PLYP-D3(BJ)": 2.23, "CCSD(T)": 2.08}, "agreement": "They agree on its sign, and span 0.31 eV (14% of ωB97M-V's).", "of_which_eV": {"zero-point": -0.18, "spin–orbit": 0.01}, "dissociation_energy_of_MoCpH⁻_into_these_in_ωB97M-V_eV": 3.02}, {"dissociative attachment": "e⁻ + MoCpH → MoCp + H⁻", "eV": {"ωB97M-V": 2.35, "PBE0-D3(BJ)": 2.41, "r²SCAN-D4": 2.3, "B2GP-PLYP-D3(BJ)": 2.67, "CCSD(T)": 2.48}, "agreement": "They agree on its sign, and span 0.37 eV (16% of ωB97M-V's).", "of_which_eV": {"zero-point": -0.16, "spin–orbit": -0.01}, "dissociation_energy_of_MoCpH⁻_into_these_in_ωB97M-V_eV": 3.2}, {"ion pair": "e⁻ + MoCpH → MoCp⁺ + H⁻ + e⁻", "eV": {"ωB97M-V": 8.1, "PBE0-D3(BJ)": 8.2, "r²SCAN-D4": 8.23, "B2GP-PLYP-D3(BJ)": 8.3, "CCSD(T)": 8.25}, "agreement": "They agree on its sign, and span 0.20 eV (2% of ωB97M-V's).", "of_which_eV": {"zero-point": -0.13, "spin–orbit": 0.0}}]}], "notes": ["In ωB97M-V the lowest dissociative ionisation here is e⁻ + MoCpH → MoCp⁺ + H + 2 e⁻, at 8.86 eV. It's the lowest in the other methods too.", "In ωB97M-V the lowest dissociative attachment here is e⁻ + MoCpH → MoH + Cp⁻, at 1.35 eV. It's the lowest in the other methods too."]}, "structures": [{"species": "MoCpH", "spin": "triplet", "⟨S²⟩_in_ωB97M-V": 2.01, "spins_relaxed": ["singlet", "triplet", "quintet"], "electronic_energies_of_other_low_spins_over_this_one_eV": {"quintet": {"ωB97M-V": 0.09, "PBE0-D3(BJ)": 0.08, "r²SCAN-D4": 0.05, "B2GP-PLYP-D3(BJ)": 0.21}, "singlet": {"ωB97M-V": 0.23, "PBE0-D3(BJ)": 0.25, "r²SCAN-D4": 0.26, "B2GP-PLYP-D3(BJ)": 0.25, "note": "This is a mixture of spins (⟨S²⟩ is 0.99 in ωB97M-V), so the pure singlet's gap may differ much. It's probably about twice as large."}}, "starts_relaxed": {"by the learned potential": 78, "by DFT": 5}, "in_ωB97X-D3(BJ)": {"parts": [{"part": "Mo", "count": 1, "Hirshfeld_charge_e": 0.43, "Hirshfeld_spin": 1.77}, {"part": "Cp", "count": 1, "distances_Å": {"Mo–C": [2.124, 2.189, 2.19, 2.323, 2.323]}, "Hirshfeld_charge_e": -0.2, "Hirshfeld_spin": 0.2}, {"part": "H", "count": 1, "distances_Å": {"Mo–H": 1.815}, "Hirshfeld_charge_e": -0.23, "Hirshfeld_spin": 0.02}], "angles_degrees": {"Cp–Mo–H": [159]}, "zero_point_energy_eV": 2.412, "atoms_Å": "Mo 0.000 0.000 0.000; C 2.229 0.642 -0.124; C 1.417 1.552 0.616; C 0.874 0.834 1.748; C 1.342 -0.530 1.647; C 2.184 -0.615 0.498; H 2.739 0.865 -1.050; H 1.294 2.604 0.407; H 0.301 1.257 2.559; H 1.153 -1.325 2.352; H 2.652 -1.516 0.127; H -1.791 -0.079 -0.285"}}, {"species": "MoCpH⁺", "spin": "quartet", "⟨S²⟩_in_ωB97M-V": 3.78, "spins_relaxed": ["doublet", "quartet"], "electronic_energies_of_other_low_spins_over_this_one_eV": {"doublet": {"ωB97M-V": 0.18, "PBE0-D3(BJ)": 0.24, "r²SCAN-D4": 0.3, "B2GP-PLYP-D3(BJ)": 0.12}}, "starts_relaxed": {"by the learned potential": 40, "by DFT": 5}, "in_ωB97X-D3(BJ)": {"parts": [{"part": "Mo", "count": 1, "Hirshfeld_charge_e": 0.82, "Hirshfeld_spin": 2.74}, {"part": "Cp", "count": 1, "distances_Å": {"Mo–C": [2.24, 2.254, 2.255, 2.361, 2.364]}, "Hirshfeld_charge_e": 0.31, "Hirshfeld_spin": 0.22}, {"part": "H", "count": 1, "distances_Å": {"Mo–H": 1.721}, "Hirshfeld_charge_e": -0.14, "Hirshfeld_spin": 0.04}], "angles_degrees": {"Cp–Mo–H": [123]}, "zero_point_energy_eV": 2.472, "atoms_Å": "Mo 0.000 0.000 0.000; C -0.797 1.978 -0.730; C 0.516 1.906 -1.294; C 1.440 1.859 -0.240; C 0.711 1.897 0.990; C -0.675 2.023 0.687; H -1.725 2.015 -1.284; H 0.745 1.860 -2.349; H 2.514 1.769 -0.332; H 1.139 1.866 1.983; H -1.483 2.093 1.399; H -1.200 -0.750 0.979"}}, {"species": "MoCpH⁻", "spin": "sextet", "⟨S²⟩_in_ωB97M-V": 8.77, "spins_relaxed": ["doublet", "quartet", "sextet"], "electronic_energies_of_other_low_spins_over_this_one_eV": {"doublet": {"ωB97M-V": 0.2, "PBE0-D3(BJ)": 0.39, "r²SCAN-D4": 0.48, "B2GP-PLYP-D3(BJ)": 0.07}, "quartet": {"ωB97M-V": 0.4, "PBE0-D3(BJ)": 0.44, "r²SCAN-D4": 0.49, "B2GP-PLYP-D3(BJ)": 0.29}}, "starts_relaxed": {"by the learned potential": 60, "by DFT": 6}, "in_ωB97X-D3(BJ)": {"parts": [{"part": "Mo", "count": 1, "Hirshfeld_charge_e": -0.16, "Hirshfeld_spin": 4.52}, {"part": "Cp", "count": 1, "distances_Å": {"Mo–C": [2.49, 2.49, 2.55, 2.55, 2.569]}, "Hirshfeld_charge_e": -0.56, "Hirshfeld_spin": 0.43}, {"part": "H", "count": 1, "distances_Å": {"Mo–H": 1.801}, "Hirshfeld_charge_e": -0.28, "Hirshfeld_spin": 0.06}], "angles_degrees": {"Cp–Mo–H": [136]}, "zero_point_energy_eV": 2.359, "atoms_Å": "Mo 0.000 0.000 0.000; C -2.130 0.875 0.946; C -2.114 1.245 -0.425; C -1.101 2.219 -0.602; C -0.482 2.438 0.652; C -1.128 1.622 1.612; H -2.805 0.165 1.404; H -2.774 0.865 -1.192; H -0.832 2.694 -1.536; H 0.344 3.108 0.843; H -0.882 1.561 2.664; H 1.784 -0.242 -0.035"}}], "notes_on_the_results": {"doubts": ["CCSD(T) is unsure, since its triples move it by 0.64 eV for e⁻ + MoCpH → MoH⁺ + Cp + 2 e⁻ (and over 0.6 eV for 1 more threshold).", "The quintet of MoCpH lies too close to its triplet to be sure of its spin.", "The methods disagree on the spin of MoH⁻: the septet is lower in PBE0-D3(BJ) and r²SCAN-D4, by up to 0.05 eV. The relaxed MoH⁻ is taken as the quintet in every method.", "In the reference determinant of CCSD(T), MoH⁻ is a mixture of spins (⟨S²⟩ is 6.57, against 6.00 for a pure quintet), which makes CCSD(T) and B2GP-PLYP-D3(BJ) less sure.", "In the reference determinant of CCSD(T), MoCpH⁻ at the neutral's structure is a mixture of spins (⟨S²⟩ is 1.04, against 0.75 for a pure doublet), which makes CCSD(T) less sure."]}, "run_times": ["search over shapes, conformers and spins, with the learned potential OrbMol-v2, 3 runs (2 to 12 atoms): 13 to 75 s each on 4 vCPUs (AMD EPYC).", "ωB97X-D3(BJ) relaxations of a neutral species, with its vibrations, and its single points in four functionals and with spin–orbit coupling, and its ions at that structure, its Hartree–Fock orbitals and its dipole in small fields, in PySCF, 2 runs (11 to 12 atoms): 1,597 to 1,781 s each on 8 vCPUs (AMD EPYC).", "CCSD(T) in a quadruple-zeta basis, in PySCF, 12 runs (11 to 12 atoms): 993 to 3,353 s each on 16 vCPUs (AMD EPYC, Intel Xeon).", "search over the ions' shapes, conformers and spins, with the learned potential OrbMol-v2, 3 runs (10 to 12 atoms): 28 to 80 s each on 4 vCPUs (AMD EPYC, Intel Xeon).", "ωB97X-D3(BJ) relaxations of a cation, with its vibrations, and its single points in four functionals and with spin–orbit coupling, in PySCF, 2 runs (11 to 12 atoms): 1,095 to 1,416 s each on 8 vCPUs (AMD EPYC).", "ωB97X-D3(BJ) relaxations of an anion, with its vibrations, and its single points in four functionals and with spin–orbit coupling, in PySCF, 2 runs (11 to 12 atoms): 1,997 to 2,725 s each on 8 vCPUs (AMD EPYC).", "ωB97X-D3(BJ) relaxations of a neutral species, with its vibrations, and its single points in four functionals and with spin–orbit coupling, and its ions at that structure, its Hartree–Fock orbitals and its dipole in small fields, in PySCF, 3 runs (1 to 10 atoms): 6 to 519 s each on 4 vCPUs (AMD EPYC).", "CCSD(T) in a quadruple-zeta basis, in PySCF, 6 runs (1 to 2 atoms): 4 to 56 s each on 4 vCPUs (AMD EPYC).", "ωB97X-D3(BJ) relaxations of a cation, with its vibrations, and its single points in four functionals and with spin–orbit coupling, in PySCF, 3 runs (1 to 10 atoms): 4 to 537 s each on 4 vCPUs (AMD EPYC).", "ωB97X-D3(BJ) relaxations of an anion, with its vibrations, and its single points in four functionals and with spin–orbit coupling, in PySCF, 3 runs (1 to 10 atoms): 4 to 441 s each on 4 vCPUs (AMD EPYC).", "CCSD(T) in a quadruple-zeta basis, in PySCF, 3 runs (10 atoms): 145 to 487 s each on 8 vCPUs (AMD EPYC, Intel Xeon)."]}